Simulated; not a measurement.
{"formula": "TiFeSb", "space_group": "F-43m", "property": "magnetic ground state among collinear orders", "method": {"name": "r²SCAN", "program": "dft", "known_error": "On metals of V to Ni other than oxides and halides in our tests, it told rightly whether a magnet has a net moment or is an antiferromagnet in 82 of 96, made strong magnets' net moments 14% too large on average, and gave moments to 13 of 22 that have no magnetic order."}, "notes": ["The moments are spins alone, and a site's is that within a sphere whose radius is about 0.4 of its atom's shortest bond.", "The values with spin–orbit coupling rest on a further run, with no atom moved and the spins started along c. All the others leave it out.", "Moments that are too large can reverse the polarisation's sign, as they do in iron.", "r²SCAN puts the magnetic metals Cr, Fe and Co too low in energy beside many of their compounds, so one that has been made can seem unstable, most of all where that element is among its competing phases.", "In our tests r²SCAN made most magnetic metals' net moments too large, a few by over half. A weak moment can be several times too large, and even a large one may not be real."], "caution": "Some of these results are doubtful; see the notes after them.", "structure": {"cell": {"a": 5.997}, "sites": [["Ti", "4a", 0, 0, 0], ["Fe", "4c", 0.25, 0.25, 0.25], ["Sb", "4b", 0.5, 0.5, 0.5]], "relaxed_in": "r²SCAN", "starting_structure": "a calculated one from the Materials Project"}, "values": {"magnetic_order": "ferrimagnetic", "kind_of_order_is_decided_in_this_method": true, "net_moment_μB_per_formula_unit": 0.98, "magnetisation_T": 0.21, "site_moments_μB": {"Ti": -0.84, "Fe": 2.04}, "spin_polarisation_at_fermi_level_percent": -84, "with_spin_orbit": {"sizes_of_spin_moments_μB": {"Ti": 0.84, "Fe": 2.04}, "net_spin_moment_μB_per_formula_unit": 0.98}, "without_it_on_the_same_k_points": {"sizes_of_spin_moments_μB": {"Ti": 0.84, "Fe": 2.04}, "net_spin_moment_μB_per_formula_unit": 0.98}, "list_of_orders": [{"order": "the ground state's order (spins opposed in all of the Fe–Ti pairs at 2.60 Å, none of the Ti–Ti pairs at 4.24 Å and none of the Fe–Fe pairs at 4.24 Å)", "energy_meV_per_magnetic_atom": 0}, {"order": "spins opposed in 3/4 of the Fe–Ti pairs at 2.60 Å, none of the Ti–Ti pairs at 4.24 Å and half of the Fe–Fe pairs at 4.24 Å (0.5 μB on Ti)", "energy_meV_per_magnetic_atom": 72}, {"order": "spins opposed in 2/3 of the Fe–Fe pairs at 4.24 Å (no moment on Ti)", "energy_meV_per_magnetic_atom": 106}]}, "ground_state": {"method": "r²SCAN", "program": "dft", "energy_above_hull_meV_per_atom": 22}, "notes_on_the_results": {"notes": ["By their coarse meshes of k-points, the list's energies can be several meV off.", "The polarisation is averaged over about 0.1 eV, and is negative since it favours the minority spin.", "This is the lowest state found from 13 collinear starts. The list's distances and energies, per Fe, are from rougher runs with fewer k-points, on the structure relaxed from parallel spins. Some spins of a parallel start turned over by themselves, so there is no relaxed parallel state to compare with. The list leaves out further states, from +114 up.", "It isn't a half-metal: the majority spin has a gap of 0.28 eV, but the Fermi level lies 0.11 eV below it."]}}